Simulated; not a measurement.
{"formula": "CsErZnSe3", "space_group": "Cmcm", "property": "band gap", "method": {"name": "HSE06, without phonons or spin–orbit coupling", "program": "our DFT code", "known_error": "In our tests on six semiconductors with 4f electrons in the core, HSE06's gap was narrower than the measured one, mostly an edge of absorption, by 0.35 eV on average and by up to 0.6."}, "notes": ["Real 4f levels can lie within the gap, and absorb light below it.", "Coordinates of k are in the reciprocal axes of the conventional cell.", "The remaining notes are on the crystal's structure and ground state.", "Er is calculated as trivalent, with its 4f electrons held in the core, so their moment and levels are left out. Its PAW file is pslibrary's, regenerated with an added f projector that was set by agreement with VASP."], "values": {"band_gap_eV": 3.05, "gap_type": "indirect", "valence_top_at": "Γ", "conduction_bottom_at": "zone-boundary point k = (0, 1, 0)", "least_direct_gap_eV": 3.13, "least_direct_gap_at": "Γ"}, "structure": {"cell": {"a": 4.092, "b": 15.799, "c": 10.8}, "sites": [["Cs", "4c", 0, 0.2587, 0.25], ["Er", "4a", 0, 0, 0], ["Zn", "4c", 0, 0.5407, 0.25], ["Se", "4c", 0, 0.946, 0.25], ["Se", "8f", 0, 0.3817, 0.5564]], "relaxed_in": "r²SCAN+rVV10", "starting_structure": "a measured one from the Crystallography Open Database"}, "measured": ["The measured optical gap is 2.56 eV, for the face normal to the 10.9 Å axis, at an unstated temperature, by optical absorption, on a single crystal, taken here to be of the form with space group Cmcm (Mitchell and co-authors). The calculation holds the 4f electrons of Er in the core, and so leaves out their levels, which may set a measured gap.", "A measured optical gap includes the effect of vibrations, which usually narrow it, by as much as 1 eV in the widest gaps. The exciton's binding lowers it too, and only some calculations include that. It can lie above a calculated one where the gap is indirect or forbidden, or where it is read from a Tauc plot, which depends on the kind of transition that is assumed."], "ground_state": {"method": "r²SCAN+rVV10", "program": "our DFT code", "energy_above_hull_meV_per_atom": 0, "band_gap_eV": 2.57, "magnetic_order_without_4f_moments": "none"}, "run_times": {"this_property": ["Our DFT code, HSE06 single point with band energies (12 atoms, 48 k-points, bands at 1 k-point): 2.4 min on 16 vCPUs (Intel Xeon)."]}}